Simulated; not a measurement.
{"formula": "BiInTe", "space_group": "Pnma", "property": "Seebeck coefficient against doping and temperature", "of": {"carriers": "holes"}, "method": {"name": "Boltzmann equation at a constant relaxation time, on r²SCAN's bands with spin–orbit coupling and without rVV10", "program": "The DFT code and BoltzTraP2 26.3.1", "known_error": "In our tests on 18 doped crystals with gaps under 1 eV in r²SCAN, it missed 76 measured coefficients by 24 μV/K in the median, and nine in ten by under 100. Our checks add no k-points between the lines that a note describes, so a value can occasionally be off by several times what they show, above all where many bands cross near an edge, as in a supercell."}, "notes": ["The undoped values hang on the gap, and the coefficient above all on the assumption that electrons and holes have the same relaxation time. At 300 K they hold only for a perfect crystal, since a real one's defects can outnumber so few carriers.", "Each mass is that of one parabolic band with as many holes and the same conductivity or Seebeck coefficient. Those are of the holes alone, and count the undoped crystal's own among them.", "The values without an axis are for grains of all orientations side by side.", "While one sign of carrier conducts, the coefficient depends on how the relaxation time changes with energy, and not on its length. The second set of values has scattering in proportion to the density of states, which in doped crystals missed measurements by more, nearly always falling short, and sometimes had the wrong sign.", "The highest power factor is sought among the dopings of 10¹⁷ to 10²¹ per cm³ that give the coefficient the carriers' own sign, and leave the Fermi level within 0.5 eV of the gap.", "Doping only moves the Fermi level in the static crystal's bands, which is crude at 10²¹ per cm³. Phonon drag and polarons are left out, and whether the crystal can be so doped or so heated isn't calculated.", "The remaining notes are on the crystal's structure and ground state.", "The ground state's two gaps alone don't show whether spin–orbit coupling has inverted the bands.", "Without spin–orbit coupling, the gap in r²SCAN+rVV10 of a compound of Pb, Bi or Po can be far wider than the real one, as it is in PbTe and Bi₂Te₃.", "With spin–orbit coupling a gap in r²SCAN+rVV10 is usually too narrow, unless the bands are inverted, so it needn't be nearer the real one than the gap without."], "caution": "Some of these results are doubtful; see the notes after them.", "structure": {"cell": {"a": 17.417, "b": 4.414, "c": 5.393}, "sites": [["Bi", "4c", 0.0322, 0.25, 0.1655], ["In", "4c", 0.1699, 0.25, 0.8651], ["Te", "4c", 0.3261, 0.25, 0.0216]], "relaxed_in": "r²SCAN+rVV10", "starting_structure": "a calculated one from the Open Quantum Materials Database"}, "values": {"net_doping_per_cm3": [1e+18, 1e+19, 1e+20, 1e+21], "seebeck_coefficient_microvolt_per_K": {"300 K": [463, 277, 120, 26], "600 K": [-59, 265, 188, 46], "900 K": [-92, -6, 205, 68]}, "seebeck_coefficient_with_scattering_by_density_of_states_microvolt_per_K": {"300 K": [398, 218, 64, 12], "600 K": [-178, 127, 131, 22], "900 K": [-136, -91, 132, 34]}, "seebeck_coefficient_by_axis_microvolt_per_K": {"a": {"300 K": [438, 251, 84, null], "600 K": [-151, 181, 133, -19], "900 K": [-182, -124, 122, -6]}, "b": {"300 K": [495, 309, 148, 30], "600 K": [74, 338, 218, 56], "900 K": [15, 110, 243, 78]}, "c": {"300 K": [512, 327, 160, 25], "600 K": [-59, 297, 214, 39], "900 K": [-114, -18, 218, 64]}}, "conductivity_over_relaxation_time_1e18_per_ohm_m_s": {"300 K": [0.061, 0.59, 5.3, 32], "600 K": [0.4, 0.61, 4.7, 31], "900 K": [1.8, 1.7, 4.4, 30]}, "conductivity_over_relaxation_time_by_axis_1e18_per_ohm_m_s": {"a": {"300 K": [0.1, 1.0, 7.1, null], "600 K": [0.65, 0.81, 5.1, 9.9], "900 K": [2.7, 2.3, 4.0, 9.8]}, "b": {"300 K": [0.07, 0.7, 7.8, 80], "600 K": [0.46, 0.89, 8.0, 76], "900 K": [2.3, 2.4, 8.2, 72]}, "c": {"300 K": [0.008, 0.082, 1.0, 8.0], "600 K": [0.077, 0.12, 1.1, 7.8], "900 K": [0.41, 0.39, 1.0, 7.3]}}, "undoped_seebeck_coefficient_microvolt_per_K": {"300 K": -211, "600 K": -120, "900 K": -101}, "undoped_seebeck_coefficient_with_scattering_by_density_of_states_microvolt_per_K": {"300 K": -374, "600 K": -209, "900 K": -140}, "undoped_seebeck_coefficient_by_axis_microvolt_per_K": {"a": {"300 K": -260, "600 K": -198, "900 K": -188}, "b": {"300 K": -103, "600 K": 2, "900 K": 4}, "c": {"300 K": -265, "600 K": -127, "900 K": -124}}, "undoped_conductivity_over_relaxation_time_1e18_per_ohm_m_s": {"300 K": 0.0097, "600 K": 0.41, "900 K": 1.8}, "undoped_conductivity_over_relaxation_time_by_axis_1e18_per_ohm_m_s": {"a": {"300 K": 0.018, "600 K": 0.71, "900 K": 2.7}, "b": {"300 K": 0.0092, "600 K": 0.45, "900 K": 2.3}, "c": {"300 K": 0.0015, "600 K": 0.08, "900 K": 0.42}}, "undoped_carriers_of_each_sign_per_cm3": {"300 K": 5.2e+16, "600 K": 2.7e+18, "900 K": 1.4e+19}, "fermi_level_below_the_valence_band_top_eV": {"300 K": [-0.08, -0.02, 0.07, 0.32], "600 K": [-0.16, -0.09, 0.04, 0.31], "900 K": [-0.17, -0.15, -0.01, 0.3]}, "conductivity_mass_in_electron_masses": {"300 K": [0.47, 0.47, 0.53, 0.87], "600 K": [0.56, 0.56, 0.6, 0.9], "900 K": [0.65, 0.65, 0.67, 0.95]}, "seebeck_mass_in_electron_masses": {"300 K": [0.84, 0.85, 0.97, 0.86], "600 K": [0.92, 0.92, 0.94, 0.78], "900 K": [0.91, 0.91, 0.9, 0.78]}, "highest_power_factor_over_relaxation_time_1e10_W_per_m_K2_s": {"300 K": 7.6, "600 K": 17, "900 K": 24}, "doping_at_that_power_factor_per_cm3": {"300 K": 1e+20, "600 K": 2e+20, "900 K": 3e+20}, "seebeck_coefficient_at_that_power_factor_microvolt_per_K": {"300 K": 118, "600 K": 157, "900 K": 154}, "gap_of_these_bands_eV": 0.29}, "ground_state": {"method": "r²SCAN+rVV10", "program": "dft", "energy_above_hull_meV_per_atom": 0, "magnetic_order": "none"}, "notes_on_the_results": {"notes": ["The undoped crystal's own electrons and holes change the coefficient by 10 μV/K or more up to 10¹⁹ per cm³ at 600 K and up to 10²⁰ at 900 K, and the second set's often at heavier doping and lower temperature too. Those values, of which some even have their sign reversed, hang on the gap, and on giving electrons and holes the same relaxation time. r²SCAN usually makes a gap too narrow. HSE06 gives these bands a gap of 0.37 eV.", "The bands have a gap of 0.29 eV, against a gap of 0.78 eV without spin–orbit coupling.", "The sums count the calculated bands' states within 1.2 eV of the band edges, with BoltzTraP2's limit on the Fermi function's argument (fd._FD_XMAX) set to 60. For the second set, our script finds the mean squared velocity at each energy in bins of 0.005 meV, on up to eight randomly shifted k-meshes.", "BoltzTraP2 interpolated the bands from 1,071 k-points that symmetry leaves distinct, and misses further points near the edges by about 4 meV. The crystal's lattice planes lie up to 17.4 Å apart, so each k-point near a band edge was put on a line of 16 across the zone, at right angles to those planes. As a check, the sums were repeated with lines of half as many, and with a Fourier series that is smoother from one line to the next, and on a coarser mesh of the interpolated bands, each time with other random shifts. That changes the given tables of Seebeck coefficients and conductivities by 5% or less, with a coefficient's size taken as at least 86 μV/K and at most 500. Any that it changes by over 5%, or doesn't give, is null, as is an axis's coefficient wherever its conductivity is. So is any mass or power factor that rests on one, or itself changes by over 10%, or whose best doping isn't settled."]}, "run_times": {"this_property": ["r²SCAN single point, 2 runs (12 atoms): 11 s (24 k-points) and 23 s (112 k-points) on 4 vCPUs (AMD EPYC).", "r²SCAN single point with band energies (12 atoms, 60 k-points, bands at 84 k-points): 13 s on 16 vCPUs (Intel Xeon).", "r²SCAN single point with band energies (12 atoms, 60 k-points, bands at 11 k-points): 18 s on 4 vCPUs (AMD EPYC).", "r²SCAN+SOC single point with band energies, 8 runs (12 atoms, 50 k-points): from 29 s (bands at 32 k-points) to 8.6 min (bands at 189 k-points) on 16 vCPUs, summing to 26 min.", "BoltzTraP2, band interpolation and Boltzmann transport, 4 runs (12 atoms, 8 bands): from 21 s (731 irreducible k-points) to 30 s (1,071 irreducible k-points) on 4 vCPUs (Intel Xeon), summing to 1.7 min.", "Together these used 7.2 vCPU-hours."]}}